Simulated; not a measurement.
{"material": "amorphous Ta₅₄Nb₂₄Zr₂₂ oxide", "family": "optical oxide films and glasses", "design": {"base": "Ta", "second": "Zr", "second_percent": 22, "third": "Nb", "third_percent": 24, "fourth": null, "fourth_percent": 0}, "nominal_atomic_percent": {"Nb": 7.08, "O": 70.5, "Ta": 15.93, "Zr": 6.49}, "method": "One cell of this glass, which learned potentials quenched from the melt and DFT then relaxed. One cell's values scatter about the glass's. Springs kept the hot anions from pairing. So fast a quench leaves more disorder than a real glass has, and the composition may really crystallise or unmix. VASP then calculated the cells in r²SCAN+rVV10 at one k-point, without spin. A cell counts as relaxed if no force is over 0.15 eV/Å. A learned potential proposes how the ions follow a strain or a field, and directions in which it slides are pinned. That can leave one cell's modulus a fifth too high. The moduli are Voigt's averages, an upper bound. Neighbours are counted within 1.32 times the cation's usual distance to its three nearest anions, and their means are over the cations. The mean bond length averages each kind of bond's median. The formation energy is from the elements' crystals and molecules, whose runs had their own cutoff and k-meshes, with no correction. The electrons' responses are plain r²SCAN's. The spectrum is of independent electrons on a finer mesh, with the empty bands raised by HSE06's shift. Tauc's line is fitted where α is 30,000 to 200,000 per cm, and no gap is given where it ends well below the cells' lowest transitions. The index is at 633 nm, from ε∞ in a finite field, with that spectrum's dispersion.", "check_against_measurements": {"summary": "Against measurements on dense films and bulk glasses of oxides and oxynitrides, this method's mean error, and its root-mean-square error in a change, were: density 1% low and 5% (45 cases); Young's modulus 18% low and 21% (29 cases); index 1% high and 3% (34 cases); dielectric constant κ 3% low and 37% (76 cases); Tauc gap 13% low and 23% (31 cases, and 1 with no value). Over amorphous materials of all sorts, they were 1% high and 2% for 50 bond lengths, and 1% high and 13% for 53 coordination numbers. No formation energy or thermal conductivity was compared.", "properties": {"density": {"bar": "met", "least_change_taken_as_resolved": "12%"}, "Young's modulus": {"bar": "missed, with an error in a change of 21% (23% among films), against a bar of 11% and 64% for predicting no change", "least_change_taken_as_resolved": "26%"}, "refractive index": {"bar": "missed, with an error in a change of 4.1% among films, against a bar of 3.5% and 19% for predicting no change", "least_change_taken_as_resolved": "7%"}, "dielectric constant κ": {"bar": "missed, with an error in a change of 37% (45% among films), against a bar of 15% and 90% for predicting no change", "least_change_taken_as_resolved": "57%"}, "Tauc gap": {"bar": "missed, with an error in a change of 23%, against a bar of 9% and 39% for predicting no change", "least_change_taken_as_resolved": "26%"}, "mean bond length": {"bar": "missed, with an error in a change of 2.7% among films, against a bar of 2% and 22% for predicting no change", "least_change_taken_as_resolved": "4%"}, "mean coordination number": {"bar": "missed, with an error in a change of 13% (15% among films), against a bar of 10% and 69% for predicting no change", "least_change_taken_as_resolved": "17%"}}}, "atoms_in_the_cell": {"Nb": 7, "O": 72, "Ta": 17, "Zr": 6}, "density_g_per_cm3": 6.431, "youngs_modulus_gpa": 96.047, "mean_coordination": 5.833, "mean_bond_length_angstrom": 2.0, "formation_energy_ev_per_atom": -3.101, "bulk_modulus_gpa": 74.322, "shear_modulus_gpa": 37.383, "failures": [], "structure_from_the_learned_potential": {"cubic_cell_side_angstrom": 11.245, "positions_angstrom": {"Nb": [[7.289, 8.002, 10.882], [9.639, 2.172, 7.546], [3.163, 4.26, 6.799], [2.239, 8.998, 1.071], [4.736, 1.595, 8.408], [6.667, 6.67, 2.639], [9.354, 6.951, 7.911]], "O": [[4.92, 6.654, 3.178], [10.673, 0.627, 11.238], [5.638, 3.057, 0.774], [6.989, 4.954, 1.575], [9.192, 7.167, 5.585], [10.83, 8.3, 3.431], [3.705, 3.677, 2.903], [10.144, 3.264, 6.063], [0.09, 1.042, 6.727], [11.033, 8.541, 9.173], [10.403, 6.248, 1.736], [6.105, 2.54, 9.117], [5.503, 0.792, 6.947], [8.791, 8.859, 7.461], [10.56, 3.264, 1.515], [1.68, 6.589, 4.285], [5.922, 6.848, 0.509], [9.161, 9.977, 4.937], [8.515, 3.239, 8.39], [10.382, 1.225, 4.098], [1.525, 4.985, 1.822], [9.249, 10.024, 2.27], [8.407, 1.311, 2.059], [6.602, 2.835, 3.365], [2.44, 10.273, 2.386], [0.402, 9.139, 0.512], [9.104, 9.225, 10.96], [3.501, 9.143, 10.904], [6.264, 9.528, 0.017], [4.974, 5.617, 7.699], [10.587, 5.97, 8.957], [2.867, 2.23, 8.643], [6.826, 9.912, 6.25], [9.543, 11.109, 8.763], [5.835, 7.91, 9.328], [7.348, 5.737, 4.073], [3.89, 4.395, 10.235], [6.729, 10.55, 9.021], [2.596, 11.171, 7.136], [4.282, 0.752, 2.085], [4.563, 1.564, 4.417], [1.846, 2.94, 6.381], [3.855, 5.446, 1.119], [11.212, 7.102, 6.916], [4.449, 9.333, 7.967], [1.822, 0.973, 4.338], [9.179, 3.992, 3.365], [2.104, 5.508, 7.825], [6.701, 7.395, 6.416], [4.799, 3.231, 7.041], [7.149, 8.324, 3.636], [1.294, 8.964, 5.578], [7.27, 3.561, 5.979], [8.318, 7.222, 9.488], [11.038, 2.266, 8.967], [8.32, 5.497, 7.304], [8.246, 1.035, 6.785], [3.896, 7.72, 6.14], [2.511, 7.511, 1.965], [8.099, 7.516, 1.348], [0.842, 3.582, 3.909], [8.876, 2.953, 10.996], [1.032, 11.046, 9.379], [4.365, 0.276, 9.752], [1.716, 6.466, 10.42], [6.583, 5.037, 9.83], [2.127, 8.352, 8.068], [3.468, 4.954, 5.204], [7.277, 0.441, 4.279], [10.621, 5.613, 4.461], [1.152, 3.467, 10.874], [3.829, 10.089, 4.919]], "Ta": [[10.555, 10.126, 10.052], [1.453, 1.059, 8.109], [4.977, 9.743, 9.818], [3.363, 0.156, 3.725], [5.527, 4.915, 0.083], [0.499, 2.185, 5.034], [10.654, 2.443, 10.962], [8.952, 0.143, 3.467], [10.981, 4.765, 2.695], [7.925, 8.632, 5.3], [7.908, 10.558, 7.658], [1.046, 6.925, 8.619], [5.229, 7.454, 7.451], [2.334, 4.892, 11.223], [0.199, 7.435, 4.943], [4.988, 2.47, 2.485], [2.863, 9.315, 6.524]], "Zr": [[8.761, 4.962, 5.223], [6.613, 4.182, 7.958], [10.003, 8.321, 1.587], [3.136, 5.684, 3.154], [8.233, 3.212, 1.74], [6.399, 1.811, 5.355]]}}, "structure_relaxed_by_dft": {"cubic_cell_side_angstrom": 11.189, "positions_angstrom": {"Nb": [[7.212, 8.066, 10.786], [9.614, 2.051, 7.491], [3.182, 4.168, 6.88], [2.134, 8.914, 1.083], [4.777, 1.619, 8.47], [6.618, 6.658, 2.606], [9.289, 7.025, 7.831]], "O": [[4.895, 6.566, 3.231], [10.613, 0.641, 11.141], [5.602, 3.069, 0.801], [6.994, 4.939, 1.556], [9.145, 7.154, 5.593], [10.846, 8.226, 3.309], [3.693, 3.596, 2.985], [10.138, 3.211, 6.045], [0.112, 0.965, 6.668], [10.834, 8.569, 8.993], [10.298, 6.157, 1.678], [5.974, 2.664, 9.281], [5.933, 0.765, 7.226], [8.716, 8.955, 7.3], [10.559, 3.191, 1.538], [1.731, 6.61, 4.325], [5.842, 6.821, 0.563], [9.135, 9.882, 4.792], [8.415, 3.056, 8.341], [10.35, 1.223, 4.014], [1.524, 4.971, 1.834], [9.224, 9.963, 2.168], [8.354, 1.298, 1.953], [6.619, 2.835, 3.382], [2.391, 10.2, 2.377], [0.33, 9.099, 0.41], [8.96, 9.237, 10.834], [3.33, 9.098, 10.83], [6.052, 9.452, 0.138], [4.923, 5.481, 7.612], [10.477, 6.049, 8.976], [2.927, 2.292, 8.643], [6.707, 9.884, 6.091], [9.366, 11.186, 8.672], [5.592, 7.746, 9.392], [7.402, 5.75, 4.017], [3.89, 4.535, 10.124], [6.741, 10.121, 9.068], [2.721, 11.175, 7.132], [4.284, 0.723, 2.083], [4.619, 1.453, 4.453], [1.819, 2.833, 6.46], [3.859, 5.322, 1.176], [11.185, 7.024, 6.861], [4.441, 9.281, 7.906], [1.856, 0.981, 4.328], [9.18, 3.921, 3.391], [2.091, 5.448, 7.866], [6.674, 7.376, 6.48], [4.845, 3.062, 6.961], [7.083, 8.318, 3.55], [1.239, 9.002, 5.583], [7.262, 3.56, 5.939], [8.146, 7.34, 9.292], [11.035, 2.272, 8.894], [8.326, 5.454, 7.306], [8.323, 0.986, 6.525], [3.814, 7.628, 6.155], [2.486, 7.423, 1.949], [8.034, 7.484, 1.25], [0.902, 3.616, 3.947], [8.885, 3.052, 10.915], [0.97, 11.01, 9.237], [4.402, 0.271, 9.756], [1.675, 6.528, 10.419], [6.621, 5.115, 9.76], [2.07, 8.355, 8.069], [3.378, 4.845, 5.277], [7.236, 0.415, 4.157], [10.577, 5.629, 4.417], [1.172, 3.504, 10.799], [3.811, 9.96, 4.891]], "Ta": [[10.438, 10.146, 9.924], [1.494, 1.126, 8.023], [4.854, 9.631, 9.808], [3.363, 0.112, 3.705], [5.525, 4.93, 0.066], [0.492, 2.174, 5.002], [10.639, 2.473, 10.891], [8.916, 0.137, 3.369], [10.939, 4.73, 2.691], [7.858, 8.612, 5.24], [7.7, 10.571, 7.568], [1.021, 6.883, 8.58], [5.156, 7.357, 7.46], [2.338, 4.936, 11.174], [0.217, 7.447, 4.904], [5.001, 2.436, 2.504], [2.847, 9.286, 6.511]], "Zr": [[8.744, 4.935, 5.215], [6.656, 4.167, 7.948], [9.936, 8.244, 1.506], [3.12, 5.604, 3.194], [8.226, 3.216, 1.734], [6.448, 1.777, 5.349]]}}, "run_times": ["melt and quench on the learned potential PET-MAD-S 1.6 (with VASP's single points, to correct its pressure), 6 runs (98 to 102 atoms): 7,153 to 8,324 s each on 4 vCPUs (AMD EPYC).", "r²SCAN+rVV10 relaxation in VASP, 6 runs (98 to 102 atoms): 404 to 1,402 s each on 16 vCPUs (AMD EPYC, Intel Xeon).", "r²SCAN response to a field in VASP, 4 runs (98 to 102 atoms): 1,533 to 3,661 s each on 16 vCPUs (AMD EPYC, Intel Xeon).", "r²SCAN+rVV10 force constants in VASP, 4 runs (98 to 102 atoms): 626 to 986 s each on 16 vCPUs (AMD EPYC, Intel Xeon).", "r²SCAN+rVV10 elastic constants in VASP, 6 runs (98 to 102 atoms): 795 to 2,036 s each on 16 vCPUs (AMD EPYC, Intel Xeon).", "HSE06 levels in VASP, 4 runs (98 to 102 atoms): 170 to 376 s each on 16 vCPUs (AMD EPYC, Intel Xeon).", "r²SCAN optical spectrum in VASP, 4 runs (98 to 102 atoms): 609 to 1,188 s each on 16 vCPUs (AMD EPYC)."]}